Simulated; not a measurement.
{"formula": "C13H10N2O6", "space_group": "P-1", "property": "band gap", "method": {"name": "HSE06, without phonons or spin–orbit coupling, but for the values that name the coupling", "program": "dft", "known_error": ""}, "notes": ["Coordinates of k are in the reciprocal axes of the conventional cell."], "values": {"band_gap_eV": 3.19, "gap_type": "indirect", "valence_top_at": "Γ", "conduction_bottom_at": "zone-boundary point k = (0.5, 0.5, 0)", "least_direct_gap_eV": 3.33, "least_direct_gap_at": "zone-boundary point k = (0.5, 0, 0.5)", "band_gap_with_spin_orbit_eV": 3.19}, "structure": {"cell": {"a": 5.662, "b": 8.356, "c": 12.445, "alpha": 89.9, "beta": 85.53, "gamma": 86.41}, "sites": [["C", "2i", 0.0198, 0.301, 0.4394], ["C", "2i", 0.0588, 0.4521, 0.2733], ["C", "2i", 0.0768, 0.0461, 0.6564], ["C", "2i", 0.074, 0.5879, 0.6337], ["C", "2i", 0.0917, 0.2532, 0.9774], ["C", "2i", 0.1079, 0.8367, 0.3745], ["C", "2i", 0.1243, 0.7352, 0.4629], ["C", "2i", 0.2473, 0.2276, 0.416], ["C", "2i", 0.2856, 0.3796, 0.2537], ["C", "2i", 0.2971, 0.1409, 0.9381], ["C", "2i", 0.3288, 0.802, 0.3125], ["C", "2i", 0.3798, 0.2664, 0.3225], ["C", "2i", 0.4138, 0.8732, 0.2078], ["H", "2i", 0.0114, 0.4615, 0.7827], ["H", "2i", 0.04, 0.2249, 0.0613], ["H", "2i", 0.0621, 0.7589, 0.0686], ["H", "2i", 0.033, -0.0108, 0.7346], ["H", "2i", 0.1413, 0.3774, 0.9734], ["H", "2i", 0.2494, 0.5302, 0.6175], ["H", "2i", 0.2514, 0.0159, 0.9361], ["H", "2i", 0.3195, 0.1408, 0.4711], ["H", "2i", 0.4486, 0.1488, 0.9862], ["H", "2i", 0.4444, 0.7895, 0.6955], ["O", "2i", 0.2632, 0.0095, 0.6037], ["O", "2i", 0.2956, 0.9733, 0.1613], ["O", "2i", 0.3666, 0.5483, 0.1108], ["O", "2i", 0.3344, 0.6501, 0.4513], ["O", "2i", 0.3729, 0.1873, 0.8277], ["O", "2i", 0.3767, 0.6488, 0.8631], ["N", "2i", 0.4355, 0.4293, 0.1597], ["N", "2i", 0.4625, 0.6915, 0.3571]], "relaxed_in": "r²SCAN+rVV10", "starting_structure": "a measured one from the Crystallography Open Database"}, "ground_state": {"method": "r²SCAN+rVV10", "program": "dft", "energy_above_hull_meV_per_atom": 415, "band_gap_eV": 2.41, "magnetic_order": "none"}, "notes_on_the_results": {"notes": ["Spin–orbit coupling doesn't change the gap in r²SCAN on this structure, and so is taken not to change HSE06's.", "The remaining notes are on the crystal's structure and ground state.", "Its volume ends 6% smaller than in the measured structure from which it began. The calculation leaves out thermal and zero-point expansion."]}, "run_times": {"this_property": ["HSE06 single point with band energies (62 atoms, 18 k-points, bands at 7 k-points): 48 s on 32 vCPUs (Intel Xeon).", "r²SCAN single point, 2 runs (62 atoms): 7 s (16 k-points) and 28 s (80 k-points) on 16 vCPUs (Intel Xeon).", "r²SCAN single point with band energies, 2 runs (62 atoms, 16 k-points): 17 s (bands at 45 k-points) and 36 s (bands at 75 k-points) on 16 vCPUs (Intel Xeon).", "r²SCAN+SOC single point with band energies (62 atoms, 16 k-points, with a search for the band edges over many further k-points): 46 s on 16 vCPUs (Intel Xeon).", "Together these used 61 vCPU-minutes.", "Of these, the runs added for a study of the band edges with spin–orbit coupling (methods run: r²SCAN, r²SCAN+SOC) used 36 vCPU-minutes.", "A calculation may also rest on runs that weren't added for it."]}}